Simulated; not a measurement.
{"series": "Core levels after adsorption of substituted benzenes on bare Co(0001)", "what_changes": "the substituent", "about": "These values are gathered from the members' own records, and the series may have further members that aren't given here. A pair of members is compared in the methods that have both. The methods disagree on it if two put it in opposite orders, each by more than any stated margin, and it's otherwise too close to tell if one is within that margin. Signs are counted likewise. A percentage is null where the mean size is within the margin. Agreement between methods doesn't show that they're right.", "quantities": [{"quantity": "C 1s binding energy from the Fermi level, in eV", "methods_and_checks": ["Plane-wave PAW DFT in VASP 6.6.1, as the difference of total energies with and without a core hole, corrected on a surface for the hole's periodic images. Each functional takes the same structure, which r²SCAN+rVV10 in our DFT code relaxed, mostly from a learned potential's proposal. Each element's binding energies are tied to one measured line, so the functionals' agreement on their size shows little, and it's their changes between members that test them. The runs have a frozen core, and on our test molecules r²SCAN's 2p shifts of Al, Si, P and S were on average 6 to 7% larger than all-electron PySCF's, by up to 0.6 eV, and some metals' were off by as large a share or more. A small shift whose initial- and final-state parts nearly cancel can be off by a larger one. A member with unlike atoms of an element gives the sort that its note names. Unless the quantity names an element, that atom can be of another element from one member to the next, as the one that binds comes first. Outside metals each face has its own zero, its vacuum level, so a change of binding energy between faces includes that of their potentials, and spectra wouldn't show it as it stands. Members can differ in their site and coverage, and their own records have the known errors."], "members": [{"member": "C6H6", "note": "1s of C in C6H6, bonded to H and 2 C, and to Co of the surface; its sort is unchecked against measurements", "r²SCAN": 284.24, "RPBE": 284.25, "PBEsol": 284.32}, {"member": "aniline", "note": "1s of C in aniline, bonded to H and 2 C, and to Co of the surface; the mean of 3 at 284.47 and 1 at 284.76 in r²SCAN; its sort is unchecked against measurements", "r²SCAN": 284.54, "RPBE": 284.56, "PBEsol": 284.64}, {"member": "PhSH", "note": "1s of C in PhSH, bonded to H and 2 C, and to Co of the surface; the mean of 2 at 284.34 and 2 at 284.84 in r²SCAN; its sort is unchecked against measurements", "r²SCAN": 284.59, "RPBE": 284.58, "PBEsol": 284.66}], "agreement": {"margin": 0.1, "all methods": {"on_each_member's_sign": {"agree": 3, "disagree": 0}, "on_each_pair's_order": {"agree": 2, "disagree": 0, "too_close_to_tell": 1}}, "RPBE against r²SCAN": {"on_each_member's_sign": {"agree": 3, "disagree": 0}, "on_each_pair's_order": {"agree": 2, "disagree": 0, "too_close_to_tell": 1}, "mean_difference": 0.00667, "mean_absolute_difference_as_percent_of_the_mean_size": 0.0, "mean_absolute_difference_in_changes_between_members_as_percent_of_their_mean_size": 8.6}, "PBEsol against r²SCAN": {"on_each_member's_sign": {"agree": 3, "disagree": 0}, "on_each_pair's_order": {"agree": 2, "disagree": 0, "too_close_to_tell": 1}, "mean_difference": 0.0833, "mean_absolute_difference_as_percent_of_the_mean_size": 0.0, "mean_absolute_difference_in_changes_between_members_as_percent_of_their_mean_size": 8.6}}}, {"quantity": "shift of the named atom's line from the free molecule's, in eV", "methods_and_checks": ["Plane-wave PAW DFT in VASP 6.6.1, as the difference of total energies with and without a core hole, corrected on a surface for the hole's periodic images. Each functional takes the same structure, which r²SCAN+rVV10 in our DFT code relaxed, mostly from a learned potential's proposal. Each element's binding energies are tied to one measured line, so the functionals' agreement on their size shows little, and it's their changes between members that test them. The runs have a frozen core, and on our test molecules r²SCAN's 2p shifts of Al, Si, P and S were on average 6 to 7% larger than all-electron PySCF's, by up to 0.6 eV, and some metals' were off by as large a share or more. A small shift whose initial- and final-state parts nearly cancel can be off by a larger one. A member with unlike atoms of an element gives the sort that its note names. Unless the quantity names an element, that atom can be of another element from one member to the next, as the one that binds comes first. Outside metals each face has its own zero, its vacuum level, so a change of binding energy between faces includes that of their potentials, and spectra wouldn't show it as it stands. Members can differ in their site and coverage, and their own records have the known errors."], "members": [{"member": "C6H6", "note": "1s of C in C6H6, bonded to H and 2 C, and to Co of the surface; counted from free C6H6's C bonded to H and 2 C; its sort is unchecked against measurements", "r²SCAN": -1.07, "RPBE": -1.19, "PBEsol": -0.98}, {"member": "aniline", "note": "1s of N in aniline, bonded to 2 H and C, and to Co of the surface; counted from free aniline's N bonded to 2 H and C; its sort is unchecked against measurements", "r²SCAN": 0.15, "RPBE": -0.05, "PBEsol": 0.18}, {"member": "PhSH", "note": "2p3/2 of S in PhSH, bonded to H and C, and to 2 Co of the surface; counted from free PhSH's S bonded to H and C; its sort is unchecked against measurements", "r²SCAN": -0.4, "RPBE": -0.63, "PBEsol": -0.39}], "agreement": {"margin": 0.1, "all methods": {"on_each_member's_sign": {"agree": 2, "disagree": 0, "too_close_to_tell": 1}, "on_each_pair's_order": {"agree": 3, "disagree": 0}}, "RPBE against r²SCAN": {"on_each_member's_sign": {"agree": 2, "disagree": 0, "too_close_to_tell": 1}, "on_each_pair's_order": {"agree": 3, "disagree": 0}, "mean_difference": -0.183, "mean_absolute_difference_as_percent_of_the_mean_size": 34.0, "mean_absolute_difference_in_changes_between_members_as_percent_of_their_mean_size": 9.0}, "PBEsol against r²SCAN": {"on_each_member's_sign": {"agree": 3, "disagree": 0}, "on_each_pair's_order": {"agree": 3, "disagree": 0}, "mean_difference": 0.0433, "mean_absolute_difference_as_percent_of_the_mean_size": 8.0, "mean_absolute_difference_in_changes_between_members_as_percent_of_their_mean_size": 6.6}}}, {"quantity": "shift from the substrate's own line, of a surface atom that the species has changed, in eV", "methods_and_checks": ["Plane-wave PAW DFT in VASP 6.6.1, as the difference of total energies with and without a core hole, corrected on a surface for the hole's periodic images. Each functional takes the same structure, which r²SCAN+rVV10 in our DFT code relaxed, mostly from a learned potential's proposal. Each element's binding energies are tied to one measured line, so the functionals' agreement on their size shows little, and it's their changes between members that test them. The runs have a frozen core, and on our test molecules r²SCAN's 2p shifts of Al, Si, P and S were on average 6 to 7% larger than all-electron PySCF's, by up to 0.6 eV, and some metals' were off by as large a share or more. A small shift whose initial- and final-state parts nearly cancel can be off by a larger one. A member with unlike atoms of an element gives the sort that its note names. Unless the quantity names an element, that atom can be of another element from one member to the next, as the one that binds comes first. Outside metals each face has its own zero, its vacuum level, so a change of binding energy between faces includes that of their potentials, and spectra wouldn't show it as it stands. Members can differ in their site and coverage, and their own records have the known errors."], "members": [{"member": "C6H6", "note": "2p3/2 of surface Co bonded to 9 Co, and to C of the species; its own record has a doubt; its sort is unchecked against measurements", "r²SCAN": -0.03, "RPBE": -0.11, "PBEsol": -0.12}, {"member": "aniline", "note": "2p3/2 of surface Co bonded to 9 Co, and to C of the species; its own record has a doubt; its sort is unchecked against measurements", "r²SCAN": -0.07, "RPBE": -0.13, "PBEsol": -0.14}, {"member": "PhSH", "note": "2p3/2 of surface Co bonded to 9 Co, and to 2 C of the species; its own record has a doubt; its sort is unchecked against measurements", "r²SCAN": -0.04, "RPBE": -0.11, "PBEsol": -0.12}], "agreement": {"margin": 0.1, "all methods": {"on_each_member's_sign": {"agree": 0, "disagree": 0, "too_close_to_tell": 3}, "on_each_pair's_order": {"agree": 0, "disagree": 0, "too_close_to_tell": 3}}, "RPBE against r²SCAN": {"on_each_member's_sign": {"agree": 0, "disagree": 0, "too_close_to_tell": 3}, "on_each_pair's_order": {"agree": 0, "disagree": 0, "too_close_to_tell": 3}, "mean_difference": -0.07, "mean_absolute_difference_as_percent_of_the_mean_size": null, "mean_absolute_difference_in_changes_between_members_as_percent_of_their_mean_size": null}, "PBEsol against r²SCAN": {"on_each_member's_sign": {"agree": 0, "disagree": 0, "too_close_to_tell": 3}, "on_each_pair's_order": {"agree": 0, "disagree": 0, "too_close_to_tell": 3}, "mean_difference": -0.08, "mean_absolute_difference_as_percent_of_the_mean_size": null, "mean_absolute_difference_in_changes_between_members_as_percent_of_their_mean_size": null}}}]}